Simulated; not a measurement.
{"formula": "SrMnF4", "space_group": "I4_1/a", "property": "electric field gradients and quadrupole couplings", "method": {"name": "r²SCAN+U (U = 1.7 eV on Mn)", "program": "dft", "known_error": "In our tests on 74 crystals, none a known magnet or with a U, 83 quadrupole couplings lay typically 10% from the measured ones, but small ones can be far off, and in four salts with nearly degenerate d orbitals Fe's Mössbauer splittings were mostly 1.6 to 3 times too large."}, "notes": ["The gradients are for atoms at rest. Vzz is the tensor's principal value of largest size. A coupling is the size of eQVzz/h, for the isotope's tabulated quadrupole moment Q (Stone, IAEA, INDC(NDS)-0833, 2021).", "The gradients are those of the magnetic state, whose order, uneven filling of the orbitals or slight distortion can give a site a gradient or an asymmetry that the structure's symmetry forbids. Where it makes a site's atoms differ, the largest is given. An NQR line leaves out the hyperfine field of that order, which would split it.", "The remaining notes are on the crystal's structure and ground state.", "In our tests on five chlorides and bromides, the gap in r²SCAN with a U was up to 1.5 eV too narrow. We have tested no fluoride, whose gap may be several eV too narrow.", "r²SCAN+U can choose the wrong magnetic order, or give one to a crystal that really has none."], "values": {"sites": {"Sr": {"Vzz_1e21_V_per_m2": -0.51, "asymmetry": 0.0, "isotope": "87Sr", "quadrupole_coupling_size_MHz": 3.79, "highest_NQR_line_MHz": 0.632}, "Mn": {"Vzz_1e21_V_per_m2": 1.67, "asymmetry": 0.0, "Vzz_axis": "along c", "isotope": "55Mn", "quadrupole_coupling_size_MHz": 13.3, "highest_NQR_line_MHz": 3.99}, "F": {"Vzz_1e21_V_per_m2": 3.89, "asymmetry": 0.05}}}, "structure": {"origin_choice": 2, "cell": {"a": 5.546, "c": 11.447}, "sites": [["Sr", "4a", 0, 0.25, 0.125], ["Mn", "4b", 0, 0.25, 0.625], ["F", "16f", 0.1912, 0.004, 0.7203]], "relaxed_in": "r²SCAN+U (U = 1.7 eV on Mn)", "starting_structure": "a calculated one from the Alexandria database"}, "ground_state": {"method": "r²SCAN+U", "program": "dft", "energy_above_hull_meV_per_atom": 30, "magnetic_order": "antiferromagnetic"}, "notes_on_the_results": {"notes": ["By Löwdin's projections, Mn's d orbitals hold 5.18 electrons, and dxy + dx²−y² − (dxz + dyz)/2 − dz² is +0.01, with z along the axis of Vzz. These counts move charge from anions to cations, so they compare only between sites with like neighbours, and to about 0.03 electron. A positive imbalance makes Vzz more positive, but uneven p orbitals, which aren't counted, often outweigh it."]}, "run_times": {"this_property": ["r²SCAN+U single point with electric field gradients (12 atoms, 245 k-points, spin-polarised): 19 s on 16 vCPUs (AMD EPYC).", "r²SCAN+U single point (12 atoms, 245 k-points, spin-polarised): 21 s on 16 vCPUs (AMD EPYC).", "Together these used 11 vCPU-minutes."]}}